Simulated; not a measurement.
{"formula": "La4Co2Cd3", "space_group": "P2/m", "property": "plasma frequency and Fermi velocity", "method": {"name": "r²SCAN", "program": "The DFT code and BoltzTraP2 26.3.1", "known_error": "In our tests on 28 metals, its plasma frequencies missed the measured ones by 13% in the median and were mostly too high, most of all in the magnets Fe and FeSn, at 1.7 and 2.6 times the measured."}, "notes": ["BoltzTraP2 interpolated the bands from 2388 irreducible k-points. The sums over the Fermi surface are at 300 K, without spin–orbit coupling. The plasma frequency is Drude's, unscreened. All electrons are taken to have one mean free path λ, which isn't calculated. Correlations that make electrons heavier are left out.", "These are the figures of the magnetic order that is given, and can change much with that order.", "The remaining notes are on the crystal's structure and ground state.", "r²SCAN puts the magnetic metals Cr, Fe and Co too low in energy beside many of their compounds, so one that has been made can seem unstable, most of all where that element is among its competing phases.", "r²SCAN can give a metal moments that are too large, or that the real one lacks, and can choose the wrong order."], "caution": "The crystal's structure or ground state is in some doubt; see the notes after the results.", "values": {"plasma_frequency_eV": 2.17, "rms_fermi_velocity_1e5_m_per_s": 2.52, "resistivity_times_mean_free_path_1e-16_ohm_m2": 28.6, "lowest_plasma_frequency_eV": 1.78, "highest_plasma_frequency_eV": 2.64, "resistivity_times_mean_free_path_along_best_axis_1e-16_ohm_m2": 19.4, "resistivity_times_mean_free_path_along_worst_axis_1e-16_ohm_m2": 40.5}, "structure": {"cell": {"a": 7.788, "b": 3.775, "c": 8.444, "beta": 108.34}, "sites": [["La", "2m", 0.0895, 0, 0.7157], ["La", "2m", 0.3902, 0, 0.1908], ["Co", "2n", 0.3535, 0.5, 0.9016], ["Cd", "1b", 0, 0.5, 0], ["Cd", "2n", 0.3061, 0.5, 0.5075]], "relaxed_in": "r²SCAN", "starting_structure": "a calculated one from the Open Quantum Materials Database"}, "ground_state": {"method": "r²SCAN", "program": "dft", "energy_above_hull_meV_per_atom": 39, "magnetic_order": "antiferromagnetic", "kind_of_order_is_decided_in_this_method": false}, "notes_on_the_results": {"notes": ["The plasma frequency is 2.64 eV along b, 2.00 at 6° from [10−1] and 1.78 at 11° from [101], with a root mean square of 2.17. On their own k-mesh, these sums have 0.75 states per eV and atom at the Fermi level.", "The resistivity times λ is 19.4 × 10⁻¹⁶ Ω m² along b, 34.8 at 17° from c and 40.5 at 17° from the normal to the bc plane, with a harmonic mean of 28.6.", "The remaining notes are on the crystal's structure and ground state.", "The magnetic order is undecided, since the lowest states are too close to rank with confidence."]}, "run_times": {"this_property": ["r²SCAN single point with band energies, 14 runs (18 atoms, 192 k-points, spin-polarised): from 73 s (bands at 130 k-points) to 9.7 min (bands at 477 k-points) on 16 vCPUs, summing to 60 min.", "BoltzTraP2, band interpolation and Boltzmann transport, 5 runs (18 atoms, 24 bands): from 3 s (130 irreducible k-points) to 28 s (2,388 irreducible k-points) on 4 vCPUs (Intel Xeon), summing to 46 s.", "Together these used 16 vCPU-hours."]}}